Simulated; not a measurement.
{"formula": "SnGe2Se2S", "space_group": "Cmc2_1", "property": "spin–orbit splittings at the band edges", "method": {"name": "r²SCAN with spin–orbit coupling", "program": "dft", "known_error": "In our tests on 11 semiconductors with no atom heavier than tellurium, r²SCAN's split-off energies were typically 5% under the measured ones (in Carrier and Wei, arXiv:cond-mat/0403409), while its gaps are usually too narrow, and its spin splittings have had only one test against measurement (Sakano et al., arXiv:1205.3005)."}, "notes": ["The bands, and so the gap, were made self-consistent with spin–orbit coupling, with no atom moved.", "Coordinates of k are in the reciprocal axes of the conventional cell.", "The remaining notes are on the crystal's structure and ground state.", "The gap in r²SCAN+rVV10 is typically 20 to 30% too narrow, by our tests."], "values": {"r²SCAN_gap_without_the_coupling_eV": 1.28, "r²SCAN_gap_with_the_coupling_eV": 1.27, "valence_top_at": "Γ", "conduction_bottom_at": "near k = (0.5, 0.5, 0.07)", "valence_spin_splitting_meV": 0, "valence_spin_splitting_coefficient_α_eV_Å": 0.06, "conduction_spin_splitting_meV": 8, "conduction_spin_splitting_coefficient_α_eV_Å": 0.06}, "structure": {"cell": {"a": 15.161, "b": 8.635, "c": 5.853}, "sites": [["Sn", "4a", 0, 0.183, 0], ["Ge", "8b", 0.1485, 0.3527, 0.4822], ["Se", "8b", 0.1471, 0.3581, 0.9208], ["S", "4a", 0, 0.2635, 0.4327]], "relaxed_in": "r²SCAN+rVV10", "starting_structure": "a calculated one from the Alexandria database"}, "ground_state": {"method": "r²SCAN+rVV10", "program": "dft", "energy_above_hull_meV_per_atom": 173, "magnetic_order": "none"}, "notes_on_the_results": {"notes": ["Without the coupling, neither edge is a threefold level that lies clear of the other bands, so no split-off energy is given.", "Spins at the valence edge: the band's two branches lie within 1 meV of each other. Near Γ they part by 2αk, with a linear coefficient α of 0.06 eV Å across [0 0 1] and next to nothing along it. The spins circle round the point at right angles to k, in Rashba's pattern. Their component along any one axis makes up at most 52% of their squared length, with each direction of k weighted by its splitting squared. Rashba's pattern makes up 100% of the spins' squared length, with the same weights.", "Spins at the conduction edge: the band's two branches lie 7.9 meV apart. The edge lies 0.073 Å⁻¹ from the zone-boundary point k = (0.5, 0.5, 0), where time reversal makes them meet, and 2.7 meV lower than the band there. Near that point they part by 2αk, with a linear coefficient α of 0.06 eV Å along [0 0 1], under 0.05 along [3 −2 0], and next to nothing at right angles to both. The spins point towards the point or away from it, in a radial pattern. Their component along any one axis makes up at most 83% of their squared length, with each direction of k weighted by its splitting squared. Rashba's pattern makes up 4% of the spins' squared length, with the same weights."]}, "run_times": {"this_property": ["r²SCAN single point, 2 runs (12 atoms): 11 s (24 k-points) and 27 s (120 k-points) on 4 vCPUs (Intel Xeon).", "r²SCAN single point with band energies (12 atoms, 24 k-points, bands at 71 k-points): 13 s on 16 vCPUs (AMD EPYC).", "r²SCAN single point with band energies, 2 runs (12 atoms, 24 k-points): 16 s (bands at 14 k-points) and 31 s (bands at 44 k-points) on 4 vCPUs (Intel Xeon).", "r²SCAN+SOC single point with band energies (12 atoms, 24 k-points, with a search for the band edges over many further k-points): 43 s on 16 vCPUs (AMD EPYC).", "Together these used 21 vCPU-minutes."]}}